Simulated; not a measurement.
{"formula": "Na2Ga2TeSe3", "space_group": "C2", "property": "orbital make-up of the electronic states", "method": {"name": "r²SCAN+rVV10, with Löwdin's projections of the states", "program": "our DFT code", "known_error": "In our tests on 61 crystals, our DFT code and VASP agreed within 0.05 eV on a centre and 1 point on a share nine times in ten, but another choice of orbitals often changes a share by 10 to 60% of itself, and typically moves a centre by 0.1 eV, or by 0.3 for an early metal's d and 0.7 for a metal's p."}, "notes": ["Our DFT code projects the states on free atoms' orbitals, made orthogonal by Löwdin's method, and our own script averages over energy, so counts and shares are approximate.", "A shell's centre is the mean energy of the middle 80% of its filled states, over all its element's atoms, and its marks are the means around their 10% and 90% points. Its count includes its share of the bonds, so a formally empty shell has one too.", "Energies are from the valence-band top, and states are counted down to −17 eV. A shell may have gaps between its marks, so its centre is a mean and needn't be a level. Weight in a distant band can pull a mark far out, and the centre too.", "The shares of the highest filled and the lowest empty state are means over any states that are degenerate with them. Those within 0.3 eV can differ, since a flatter band nearby can outweigh that state.", "These states are calculated without spin–orbit coupling, which would split Se 4p and Te 5p.", "The remaining notes are on the crystal's structure and ground state.", "The gap in r²SCAN+rVV10 is typically 20 to 30% too narrow, by our tests."], "caution": "Some of these results are doubtful; see the notes after them.", "structure": {"cell": {"a": 11.492, "b": 6.699, "c": 6.849, "beta": 123.91}, "sites": [["Na", "4c", 0.1492, 0, 0.8829], ["Ga", "4c", 0.1287, 0.4694, 0.3864], ["Te", "2a", 0, 0.6793, 0], ["Se", "2b", 0, 0.2759, 0.5], ["Se", "4c", 0.2497, 0.7195, 0.6875]], "relaxed_in": "r²SCAN+rVV10", "starting_structure": "a calculated one, made by putting other elements into a structure from the Materials Project or the Crystallography Open Database and relaxing it with the learned potential PET-OMat"}, "values": {"filled_shells": {"Ga 4s": {"electrons_per_atom": 1.0, "centre_eV": -6.91, "lower_mark_eV": -12.8, "upper_mark_eV": -4.2}, "Ga 4p": {"electrons_per_atom": 1.8, "centre_eV": null, "lower_mark_eV": null, "upper_mark_eV": -1.5}, "Te 5s": {"electrons_per_atom": 1.7, "centre_eV": -10.29, "lower_mark_eV": -10.7, "upper_mark_eV": -6.8}, "Te 5p": {"electrons_per_atom": 4.6, "centre_eV": -1.5, "lower_mark_eV": -4.2, "upper_mark_eV": -0.5}, "Se 4p": {"electrons_per_atom": 4.7, "centre_eV": -1.95, "lower_mark_eV": -4.8, "upper_mark_eV": -0.6}}, "shares_within_0.3_eV_of_the_valence_band_top_percent": {"Se 4p": 66, "Te 5p": 30, "Ga 4p": 2, "the rest": 3}, "shares_within_0.3_eV_of_the_conduction_band_bottom_percent": {"Ga 4s": 23, "Se 4p": 17, "Te 5p": 7, "Te 5s": 6, "Ga 4p": 1, "the rest": 45}, "shares_of_the_highest_filled_state_percent": {"Se 4p": 69, "Te 5p": 29, "the rest": 2}, "shares_of_the_lowest_empty_state_percent": {"Ga 4s": 22, "Se 4p": 13, "Te 5s": 7, "Te 5p": 5, "the rest": 53}}, "ground_state": {"method": "r²SCAN+rVV10", "program": "our DFT code", "energy_above_hull_meV_per_atom": 16, "magnetic_order": "none"}, "notes_on_the_results": {"notes": ["Part of Ga 4p lies far down, among the s bands, which pull its lower mark down to −12.3 eV, and can pull its centre too, which comes out at −4.96 eV, so neither is given as a value.", "The rest of the states lies in shells that aren't named, such as most elements' outer s, or in no orbital, as between the atoms. At the conduction-band bottom it is so large that the named shells are a poor description. Most metals' empty p shells aren't projected on, so their neighbours' counts and shares take in part of that weight."]}, "run_times": {"this_property": ["Our DFT code, r²SCAN+rVV10 single point with density of states (8 atoms, 5×5×5 k-mesh, 10×10×10 k-mesh for the density of states): 50 s on 16 vCPUs (Intel Xeon)."]}}